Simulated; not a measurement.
{"formula": "YPt3P", "space_group": "I4mm", "property": "optical response and colour of a metal", "method": {"name": "r²SCAN", "program": "dft", "known_error": "In our tests on 21 metals, its reflectance near 633 nm missed the measured one by 4 percentage points in the median, but by 19 to 28 in copper, TiN and AuAl₂, and in an earlier test by 38 in VN."}, "notes": ["The spectrum is that of independent particles, without local fields or spin–orbit coupling. The free electrons' damping isn't calculated, but taken as 0.1 eV. The transitions between bands are smeared by 0.1 eV, and their lifetimes, which would smooth peaks and dips, are left out.", "A reflectance is a flat surface's at normal incidence, and the colour is that of its mirror reflection in daylight. They and ε are means over polarisations. The film is free-standing and has that mean ε, and the sunlight is AM1.5G. The sphere is far smaller than the wavelength, and a value for a range is a mean over photon energy. The dip is the lowest clear local minimum from 390 to 750 nm, and its place is only rough.", "The lowest plasmon is taken as the first energy at which ε₁ rises through zero with an ε₂ under 2, or under 5 if that zero is sharp. The strongest peak of energy loss can lie far higher. Over 8 eV ε₁ often grazes zero, so the plasmon can be many eV wide, and another zero could have counted. Its energy hasn't been tested against measurement."], "structure": {"cell": {"a": 3.981, "c": 10.926}, "sites": [["Y", "2a", 0, 0, 0], ["Pt", "2a", 0, 0, 0.418], ["Pt", "4b", 0, 0.5, 0.2374], ["P", "2a", 0, 0, 0.6216]], "relaxed_in": "r²SCAN", "starting_structure": "a calculated one from the Alexandria database"}, "values": {"unscreened_plasma_energy_of_free_electrons_eV": 3.95, "polarisation_of_plasmon_and_onset": "none, as they are those of the mean ε", "lowest_plasmon_eV": 15.66, "interband_onset_eV": null, "reflectance_percent": {"450 nm": 52, "550 nm": 41, "633 nm": 57, "650 nm": 58}, "permittivity_at_633_nm": {"ε1": -5.1, "ε2": 17}, "dip_in_reflectance": {"wavelength_nm": 560, "reflectance_percent": 41}, "interband_ε2": {"0.5 eV": 22, "0.75 eV": 29, "1 eV": 43, "1.25 eV": 30, "1.5 eV": 26, "2 eV": 14, "3 eV": 13, "5 eV": 7.4}, "plasmonic_quality_−ε1/ε2_at_633_nm": 0.31, "colour_CIELAB": {"L*": 73, "a*": 11, "b*": -5, "C*": 12}, "sunlight_absorbed_by_an_opaque_piece_percent": 45, "daylight_through_a_10_nm_film_percent": 32, "width_of_hyperbolic_range_eV": 0.0, "absorption_of_a_small_sphere_in_water_um2_per_um3": {"400 to 700 nm": 15, "700 to 1350 nm": 4.8}, "mean_interband_ε2_from_800_to_2500_nm": 32}, "ground_state": {"method": "r²SCAN", "program": "dft", "energy_above_hull_meV_per_atom": 0, "magnetic_order": "none"}, "notes_on_the_results": {"notes": ["The free electrons' plasma energy is 3.95 eV (4.0 across c and 3.9 along c). The mean ε₁ first rises through zero at 0.61 eV, but with an ε₂ of 31 that is too damped to count as a plasmon. The lowest zero that is sharp, or has little loss, is the plasmon at 15.66 eV.", "Up to 8 eV, the mean ε₂ of the transitions between bands has local peaks of 45 at 1.0 eV and 19 at 2.7 eV. It is already over 1 at 0.3 eV, the lowest energy that is looked at, so no onset is given. A clear window, in which it stays under 1 just above the plasmon, is looked for only where the plasmon lies under 5 eV.", "At 633 nm, by axis, ε is −8.3 + 18i across c and 1.1 + 13i along c. Depending on the polarisation, it reflects 62% across c and 46% along c, a contrast of 17 points by the unrounded values.", "Between 0.5 and 5 eV, a small sphere of it in water absorbs with its most prominent peak at 2.12 eV, where its cross-section for each volume is 18 μm² per μm³ and ε is −2.0 + 10i for the polarisation that absorbs most. By 5 eV that cross-section has risen further, to 61. The sphere's plasmon needs ε₁ near −3.5 and a small ε₂.", "From 3.78 eV to 4.64 eV, ε₁ is negative for one polarisation and positive for another, and that is the widest of several such stretches. But to count as hyperbolic it has to be larger in size than ε₂ in both, and no such range is 0.05 eV wide. Within that stretch it comes nearest at 4.24 eV, where ε is −1.2 + 9.8i across c and 1.5 + 12i along c."]}, "run_times": {"this_property": ["r²SCAN single point with independent-particle optics (5 atoms, 800 k-points, 400-point k-mesh for the optics, 83 bands, k·p interpolation between the k-points): 45 s on 4 vCPUs (Intel Xeon)."]}}